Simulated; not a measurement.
{"formula": "YbAg", "space_group": "Pm-3m", "property": "surface energy and work function", "of": {"face": "(1 1 0)", "termination": "YbAg, with YbAg at 2.56 Å beneath it as cut"}, "method": {"name": "r²SCAN on a slab", "program": "dft", "known_error": "In our r²SCAN tests, work functions were 0.2 eV too low on average and up to 0.7 (37 faces of 16 crystals), and five elements' mean surface energies within 21% of measurement; compounds' are untested."}, "notes": ["The surface stress is rough: in our test on one face of a metal, it went from 0.8 to 1.9 N/m with the mesh and the thickness.", "The cut breaks 21.6 Yb–Ag (3.13 Å), 10.8 Ag–Ag (3.62 Å) and 10.8 Yb–Yb (3.62 Å) bonds per nm², for the two new faces together.", "The slab is bare and stoichiometric. A learned potential (PET-OMat) chose its cut and starting positions, from which r²SCAN relaxed it. A reconstruction may have been missed, and no other thickness was tried.", "The values leave out spin–orbit coupling.", "The remaining notes are on the crystal's structure and ground state.", "r²SCAN binds trivalent Yb too weakly, by about 0.6 eV for each Yb atom beyond its usual error, and divalent YbCl₂ by 0.4, in our tests against measurement. It also puts Yb's filled 4f levels too high, which narrows the gap of a compound of divalent Yb or closes it."], "caution": "The crystal's structure or ground state is in some doubt; see the notes after the results.", "structure": {"cell": {"a": 3.617}, "sites": [["Yb", "1a", 0, 0, 0], ["Ag", "1b", 0.5, 0.5, 0.5]], "relaxed_in": "r²SCAN", "starting_structure": "a measured one from the Crystallography Open Database", "slab": {"atoms": 12, "thickness_A": 15.3, "surface_cell": {"a": 3.62, "b": 5.12, "gamma": 90.0}}}, "values": {"surface_energy_J_per_m2": 0.82, "work_function_eV": 3.04, "tensile_surface_stress_averaged_over_directions_N_per_m": 0.4, "outer_atoms_move_out_from_slab_middle_A": {"Yb": 0.04, "Ag": -0.21}}, "ground_state": {"method": "r²SCAN", "program": "dft", "energy_above_hull_meV_per_atom": 0, "magnetic_order": "none"}, "notes_on_the_results": {"notes": ["The remaining notes are on the crystal's structure and ground state.", "Spin–orbit coupling takes the ground state's density of states at the Fermi level from 1.02 to 1.82 per eV per atom. So large a change may come from a sharp peak, and is then unreliable."]}, "run_times": {"this_property": ["The learned potential PET-OMat, first guess at the structure, which DFT may not use (2 atoms): 14 s on 4 vCPUs (AMD EPYC).", "The learned potential PET-OMat, screening and relaxations of candidate slabs, 3 runs (at most 112 atoms): from 16 s (1 face) to 32 s (7 faces) on 16 vCPUs, summing to 74 s.", "r²SCAN relaxation in a fixed cell, 4 runs (cell with vacuum): from 24 s (16 atoms, 50 k-points, 4 steps) to 2.3 min (28 atoms, 40 k-points, 5 steps) on 16 vCPUs (Intel Xeon), summing to 3.6 min.", "r²SCAN relaxation in a fixed cell (8 atoms, 100 k-points, cell with vacuum, 4 steps): 20 s on 4 vCPUs (Intel Xeon).", "r²SCAN single point, 3 runs (cell with vacuum): from 19 s (16 atoms, 120 k-points) to 3.4 min (28 atoms, 77 k-points) on 16 vCPUs, summing to 4.1 min.", "r²SCAN single point, 7 runs: from 17 s (2 atoms, 4,050 k-points) to 2.5 min (4 atoms, 2,464 k-points) on 4 vCPUs (Intel Xeon), summing to 6.4 min.", "Together these used 2.9 vCPU-hours.", "These runs were for 5 cuts of its faces together."]}}